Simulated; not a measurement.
{"material": "amorphous ZrSiO₄", "defect": "interstitial Na", "method": "These results are calculated by density functional theory, in the hybrid HSE06 unless a key names another functional. The film is modelled by 6 periodic cells, with no surface, which were chosen from 8 for a low energy, a wide gap and few dangling bonds. First the learned potential PET-MAD-S 1.6 quenched them from the melt at about 70 K/ps, with springs to keep hot anions from pairing. r²SCAN then aged each by keeping whichever of over 100 local disturbances lowered it, and r²SCAN+rVV10 relaxed it to zero stress. Plain r²SCAN then relaxed its atoms once more. Each site is a random hollow of a cell. The film only relaxes about the defect, and isn't melted or annealed with it, so an impurity that was there during growth may be bonded otherwise. The search can move the defect by a bond or more, and to another place at each charge. Our plane-wave PAW DFT code relaxed each charge at fixed volume and spin, first in r²SCAN (500 eV) from distorted starts and from the neighbouring charges' structures, and then in HSE06 (450 eV) from the best of those, at Γ. Spin–orbit coupling and zero-point motion are left out. Charged cells have Kumagai and Oba's correction, and vertical levels that of Gake et al., both in our own code, with the film's dielectric constants from perturbation theory in r²SCAN, at Γ in one to three of its cells.", "known_error": "In our tests, mostly on vacancies, H and main-group guests in oxides and nitrides, a site's thermodynamic level in HSE06 moved by 0.05 eV in VASP at the same structures (root mean square), by 0.2 in a cell four times as large, and by 0.2 with 60% more starts, which moved a mean of six sites by 0.1. Most hardly moved, and a few by 1 eV or more. Those starts moved HSE06's vertical levels by 0.4 eV, and formation energies in both HSE06 and r²SCAN by 0.2, apart from two sites in Si₃N₄. Where we compared them, HSE06's gaps of such cells lay from about 1.5 eV under measured ones (SiO₂ and AlN) to about 1 over (Nb₂O₅), so whether a level near an edge is in a real film's gap isn't settled.", "check_against_measurements": "In HSE06, eleven vertical levels in amorphous oxides were 0.9 eV from measured absorption, photoemission and detrapping energies (root mean square), which misses our bar of 0.6, though an absorption also has the attraction that these leave out. The error in a change was 1.2 eV, against 2.1 for predicting none. HSE06's thermodynamic levels in two silicate glasses failed against redox potentials in melts: under 80% of pairs were in order, and changes were worse than predicting none. A melt compensates each charge and these cells don't, and the errors follow the defect's charge, by about 1 eV for each unit.", "definitions": "A level is the Fermi level at which two relaxed charges are equal in energy, whatever barrier lies between them. A vertical level keeps the atoms of its first charge, and has no attraction between electron and hole. Each method's edges are its own highest filled and lowest empty levels of the same cell with nothing added. They can be tail states, and they and the film's own traps can lie on the miscoordinated atoms that a fast quench leaves. U is the level at which a charge gains an electron less that at which it loses one. It is given only at sites where every carrier is on or beside the defect, and the spin on the Na changes in both steps with no bond between anions made or broken, so its mean needn't be the difference of the mean levels. A carrier counts as spread if under about half of it lies in a sphere of 15 atoms' volume. So small a cell can't hold a shallow, hydrogen-like state. A state with no unpaired electron is spin-restricted. Each method has its own state of each charge, which is the lowest that it found, except that one with a spread carrier has to be 0.7 eV lower to count, and one with a carrier trapped elsewhere 0.5 eV. Charges that weren't tried can be lower, as the film itself can trap further carriers. A bond is any contact within 0.45 Å of the covalent radii's sum that no third atom bridges at over 80°. Formation energies have the Fermi level at the method's own valence edge, and exchange atoms with bcc Na. They leave out what the glass itself gained, where undoing the defect shows a gain. If the Na held all the change, its formal valence would be the charge.", "charges_tried": ["+1", "0"], "sites": 6, "levels": [{"charges": "+1/0", "above_valence_edge_in_hse06_ev": {"mean": 4.76, "standard_deviation": 0.22, "sites": 6}, "below_conduction_edge_in_hse06_ev": {"mean": 0.81, "standard_deviation": 0.13, "sites": 6}, "above_valence_edge_by_site_in_hse06_ev": [4.93, 4.83, 4.87, 4.33, 4.73, 4.89], "above_valence_edge_in_r2scan_ev": {"mean": 3.89, "standard_deviation": 0.24, "sites": 6}, "notes_on_hse06": ["At all 6 sites a carrier lies mainly on the film's atoms beyond the defect's first neighbours at charge 0, in a trap that the film has anyway or that the defect made."]}], "states_in_hse06": [{"charge": "+1", "sites_where_it_is_the_lowest_of_the_charges_tried_somewhere_in_the_gap": 6, "sites_by_unpaired_electrons": {"0": 6}, "bonds_of_the_added_Na": {"O": {"mean_number": 4.5, "mean_length_angstrom": 2.4}}, "formation_energy_in_r2scan_ev": {"mean": -4.53, "standard_deviation": 0.52, "sites": 6}}, {"charge": "0", "sites_by_where_its_carriers_lie": {"some trapped elsewhere in the film": 6}, "sites_where_it_is_the_lowest_of_the_charges_tried_somewhere_in_the_gap": 6, "sites_by_unpaired_electrons": {"1": 6}, "sites_by_element_with_most_spin": {"Zr": 6}, "spin_on_the_added_Na_where_the_state_has_unpaired_electrons": {"mean": 0.0, "standard_deviation": 0.0, "sites": 6}, "bonds_of_the_added_Na": {"O": {"mean_number": 5.3, "mean_length_angstrom": 2.47}}, "formation_energy_in_r2scan_ev": {"mean": -0.64, "standard_deviation": 0.48, "sites": 6}}], "film": {"cells": 6, "atoms_in_a_cell": {"O": 72, "Si": 18, "Zr": 18}, "atoms_of_all_its_cells_by_number_of_bonds_in_r2scan": {"O": {"2": 202, "3": 216, "4": 14}, "Si": {"4": 105, "5": 3}, "Zr": {"5": 14, "6": 57, "7": 35, "8": 2}}, "density_in_r2scan_rvv10_g_per_cm3": 3.78, "static_dielectric_constant_in_r2scan": 10.42, "electronic_dielectric_constant_in_r2scan": 3.32, "gap_in_hse06_ev": 5.57, "gap_in_r2scan_ev": 4.33, "cells_found_to_trap_one_hole_stably_with_nothing_added_in_hse06": "6 of 6", "level_of_that_hole_above_valence_edge_in_hse06_ev": {"mean": 0.85, "standard_deviation": 0.1, "sites": 6}, "cells_found_to_trap_one_electron_stably_with_nothing_added_in_hse06": "6 of 6", "level_of_that_electron_above_valence_edge_in_hse06_ev": {"mean": 5.01, "standard_deviation": 0.16, "sites": 6}}, "run_times": ["a batch of r²SCAN relaxations in our DFT code, 52 runs (108 to 109 atoms): 12 to 601 s each on 16 vCPUs (AMD EPYC).", "a batch of HSE06 relaxations in our DFT code, 25 runs (108 to 109 atoms): 35 to 567 s each on 16 vCPUs (AMD EPYC)."]}